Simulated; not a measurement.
{"formula": "RbK3In2Br6", "space_group": "C2/m", "property": "spin–orbit splittings at the band edges", "method": {"name": "r²SCAN with spin–orbit coupling", "program": "dft", "known_error": "In our tests on 11 semiconductors with no atom heavier than tellurium, r²SCAN's split-off energies were typically 5% under the measured ones (in Carrier and Wei, arXiv:cond-mat/0403409), while its gaps are usually too narrow, and its spin splittings have had only one test against measurement (Sakano et al., arXiv:1205.3005)."}, "notes": ["The bands, and so the gap, were made self-consistent with spin–orbit coupling, with no atom moved.", "The crystal has an inversion, which with time reversal keeps every level twofold, so no band's spins are split.", "Coordinates of k are in the reciprocal axes of the conventional cell.", "The remaining notes are on the crystal's structure and ground state.", "The gap of a halide in r²SCAN+rVV10 is typically 25 to 35% too narrow, by our tests."], "values": {"r²SCAN_gap_without_the_coupling_eV": 3.38, "r²SCAN_gap_with_the_coupling_eV": 3.34, "valence_top_at": "zone-boundary point k = (1, 0, −0.5)", "conduction_bottom_at": "zone-boundary point k = (1, 0, −0.5)", "valence_spin_splitting_meV": 0, "valence_spin_splitting_coefficient_α_eV_Å": 0, "conduction_spin_splitting_meV": 0, "conduction_spin_splitting_coefficient_α_eV_Å": 0}, "structure": {"cell": {"a": 20.42, "b": 4.653, "c": 9.38, "beta": 104.08}, "sites": [["Rb", "2a", 0, 0, 0], ["K", "2c", 0, 0, 0.5], ["K", "4i", 0.3332, 0, 0.168], ["In", "4i", 0.3324, 0, 0.6655], ["Br", "4i", 0.1661, 0, 0.5857], ["Br", "4i", 0.1701, 0, 0.0816], ["Br", "4i", 0.4989, 0, 0.2594]], "relaxed_in": "r²SCAN+rVV10", "starting_structure": "a calculated one from the Alexandria database"}, "ground_state": {"method": "r²SCAN+rVV10", "program": "dft", "energy_above_hull_meV_per_atom": 37, "magnetic_order": "none"}, "notes_on_the_results": {"notes": ["Without the coupling, neither edge is a threefold level that lies clear of the other bands, so no split-off energy is given."]}, "run_times": {"this_property": ["r²SCAN single point, 2 runs (12 atoms): 13 s (24 k-points) and 20 s (96 k-points) on 4 vCPUs (Intel Xeon).", "r²SCAN single point with band energies (12 atoms, 24 k-points, bands at 76 k-points): 9 s on 16 vCPUs (Intel Xeon).", "r²SCAN single point with band energies, 2 runs (12 atoms, 24 k-points): 12 s (bands at 15 k-points) and 15 s (bands at 32 k-points) on 4 vCPUs (Intel Xeon).", "r²SCAN+SOC single point with band energies (12 atoms, 24 k-points, with a search for the band edges over many further k-points): 16 s on 16 vCPUs (Intel Xeon).", "Together these used 11 vCPU-minutes."]}}